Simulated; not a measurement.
{"formula": "Zr6TiIn", "space_group": "P4/mmm", "property": "orbital make-up of the electronic states", "method": {"name": "r²SCAN, with Löwdin's projections of the states", "program": "our DFT code", "known_error": "In our tests on 61 crystals, our DFT code and VASP agreed within 0.05 eV on a centre and 1 point on a share nine times in ten, but another choice of orbitals often changes a share by 10 to 60% of itself, and typically moves a centre by 0.1 eV, or by 0.3 for an early metal's d and 0.7 for a metal's p."}, "notes": ["Our DFT code projects the states on free atoms' orbitals, made orthogonal by Löwdin's method, and our own script averages over energy, so counts and shares are approximate.", "A shell's centre is the mean energy of the middle 80% of its filled states, over all its element's atoms, and its marks are the means around their 10% and 90% points. Its count includes its share of the bonds, so a formally empty shell has one too.", "Energies are from the Fermi level, and states are counted down to −17 eV. A shell may have gaps between its marks, so its centre is a mean and needn't be a level. Weight in a distant band can pull a mark far out, and the centre too.", "Densities of states are of both spins, and are converged to about 5%, except beside narrow peaks and in dips. Those at the Fermi level are averaged over about 0.1 eV, so beside a steep edge they take in its tail.", "The rest of the states lies in shells that aren't named, such as most elements' outer s, or in no orbital, as between the atoms. Most metals' empty p shells aren't projected on, so their neighbours' counts and shares take in part of that weight.", "These states are calculated without spin–orbit coupling, which would split In 5p."], "caution": "The crystal's structure or ground state is in some doubt; see the notes after the results.", "structure": {"cell": {"a": 4.436, "c": 9.039}, "sites": [["Zr", "1a", 0, 0, 0], ["Zr", "1b", 0, 0, 0.5], ["Zr", "4i", 0, 0.5, 0.2442], ["Ti", "1c", 0.5, 0.5, 0], ["In", "1d", 0.5, 0.5, 0.5]], "relaxed_in": "r²SCAN", "starting_structure": "a calculated one from the Alexandria database"}, "values": {"filled_shells": {"Zr 4d": {"electrons_per_atom": 3.1, "centre_eV": -1.4, "lower_mark_eV": -2.9, "upper_mark_eV": -0.3}, "Ti 3d": {"electrons_per_atom": 2.7, "centre_eV": -1.14, "lower_mark_eV": -2.3, "upper_mark_eV": -0.2}, "In 5s": {"electrons_per_atom": 1.1, "centre_eV": -6.19, "lower_mark_eV": -7.0, "upper_mark_eV": -3.8}, "In 5p": {"electrons_per_atom": 2.6, "centre_eV": -2.24, "lower_mark_eV": -3.8, "upper_mark_eV": -0.6}}, "states_at_the_fermi_level_per_eV_per_atom": 1.15, "mean_states_per_eV_per_atom_in_ranges_from_the_fermi_level": {"−1.5 to 0 eV": 1.19, "−0.3 to 0 eV": 1.19, "0 to 0.3 eV": 1.17, "0 to 1.5 eV": 1.2}, "shares_at_the_fermi_level_percent": {"Zr 4d": 70, "Ti 3d": 14, "In 5p": 5, "the rest": 11}, "states_at_the_fermi_level_per_eV_per_atom_of_its_element": {"Zr 4d": 1.08, "Ti 3d": 1.24, "In 5s": 0.03, "In 5p": 0.41}}, "ground_state": {"method": "r²SCAN", "program": "our DFT code", "energy_above_hull_meV_per_atom": 49, "magnetic_order": "antiferromagnetic"}, "notes_on_the_results": {"notes": ["Within 1.5 eV of the Fermi level the density of states, per eV and atom and averaged over about 0.1 eV, is highest (1.65) at +0.80 eV. Within 1.5 eV of the Fermi level it is lowest (0.93) at +1.10 eV.", "The remaining notes are on the crystal's structure and ground state.", "DFT often gives a metal weak moments that the real one lacks, so this one's may not be real.", "In its magnetic order, a distortion strains the crystal by up to 0.4%, which is averaged out in the structure that is given."]}, "run_times": {"this_property": ["Our DFT code, r²SCAN single point with density of states (16 atoms, 128 k-points, 960-point k-mesh for the density of states, spin-polarised): 2.2 min on 16 vCPUs (AMD EPYC)."]}}